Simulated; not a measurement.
{"formula": "WSi2", "space_group": "I4/mmm", "property": "relaxed structure and ground state", "method": {"name": "RPBE", "program": "dft", "in_general": "The crystal is relaxed with density functional theory in a plane-wave PAW code, using RPBE, a GGA functional, with spin. DFT starts from a learned potential's guess (PET-MAD or PET-OMat) where that lies near the starting structure, and from the starting structure too where the guess goes far. A few collinear magnetic orders are tried wherever a moment survives, and the relaxation keeps the starting symmetry unless such an order lowers it. All this is at 0 K, for perfectly ordered crystals, without zero-point energy, spin–orbit coupling, a Hubbard U or long-range dispersion forces."}, "structure": {"cell": {"a": 3.243, "c": 7.897}, "sites": [["W", "2a", 0, 0, 0], ["Si", "4e", 0, 0, 0.3346]], "relaxed_in": "RPBE", "starting_structure": "a measured one from the Crystallography Open Database", "before_relaxation": {"space_group": "I4/mmm", "cell": {"a": 3.214, "c": 7.83}, "sites": [["W", "2a", 0, 0, 0], ["Si", "4e", 0, 0, 0.3347]]}}, "values": {"volume_Å3_per_atom": 13.84, "density_g_per_cm3": 9.6, "formation_energy_eV_per_atom": -0.304, "band_gap_eV": 0.0, "magnetic_order": "none"}, "measured": ["Measured at an unlisted temperature: a = 3.214 Å and c = 7.830 Å (Materials Research Society Symposia Proceedings 646 N4.3.1, 2001; COD 1532195). The relaxed volume is 2.7% larger. In the measured cell, the relaxed fractional coordinates put every atom within 0.01 Å of its measured place."], "notes_on_the_results": {"notes": ["Relaxed WSi₂: space group I4/mmm, 3 atoms in the primitive cell, 13.84 Å³ per atom, 9.60 g/cm³", "Neighbours: W has 10 Si at 2.64 Å and 4 W at 3.24 Å. Si has 5 Si (1 at 2.61 and 4 at 2.65 Å) and 5 W at 2.64 Å.", "Formation energy: −0.304 eV per atom, from bcc W (space group Im-3m) and Si (space group Fd-3m).", "Magnetism: no moments. No lower state came from starting with parallel spins.", "Band gap (RPBE): none, so it is a metal. Its electrons could fill whole bands, but these overlap the next by at least 1.28 eV. The density of states at the Fermi level, averaged over about 0.1 eV, is 0.08 per eV per atom."]}, "run_times": {"this_calculation": ["RPBE single point, 4 runs (3 atoms): from 1 s (864 k-points, light settings) to 4 s (864 k-points, spin-polarised, light settings) on 4 vCPUs (AMD EPYC), summing to 9 s.", "RPBE relaxation, 2 runs (3 atoms): 6 s (972 k-points, 5 steps) and 12 s (4,800 k-points, 6 steps) on 4 vCPUs (AMD EPYC).", "RPBE single point with band energies (3 atoms, 1,125 k-points, bands at 399 k-points): 3 s on 4 vCPUs (AMD EPYC).", "Together these used 2.0 vCPU-minutes."]}}